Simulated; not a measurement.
{"formula": "Cs2NpBr4Cl2", "space_group": "C2/m", "property": "Mössbauer parameters", "of": {"nucleus": "237Np"}, "method": {"name": "r²SCAN", "program": "dft", "known_error": "In our tests its isomer shifts missed 6 measured ones by 6 mm/s on average, of a range of 92."}, "notes": ["The parameters are for atoms at rest. They are calculated with harder PAW data than usual. Velocities are for the γ ray of 59.54 keV. They are calculated without the U, on the structure and in the magnetic order that r²SCAN+U gave. The coupling is eQVzz, for the ground level's tabulated quadrupole moment Q of +3886 mb (Stone, IAEA, INDC(NDS)-0833, 2021).", "The isomer shift is against NpAl₂, from the density at the nucleus by a straight line that is fitted to the measured shifts of 6 sites. So few sites, of which only one is in a metal, make the known error itself unsure. The one of Np(VI) was missed by 16 mm/s when it was left out of the fit. We haven't compared this nucleus's calculated couplings with measured ones.", "Spin–orbit coupling is left out, which can move the gradients at and beside Np. In our tests it moved some heavy elements' by next to nothing, and Bi's in Bi₂Se₃ by over half.", "The gradients are those of the magnetic state, whose order, uneven filling of the orbitals or slight distortion can give a site a gradient or an asymmetry that the structure's symmetry forbids.", "The remaining notes are on the crystal's structure and ground state.", "The ground state's moments on neptunium are the spins alone, without the orbital moments that spin–orbit coupling brings. The real moments on neptunium, and their order, may be quite different, or they may vanish.", "With spin–orbit coupling a gap in r²SCAN+U is usually too narrow, so it needn't be nearer the real one than the gap without.", "r²SCAN+U can choose the wrong magnetic order, or give one to a crystal that really has none."], "caution": "The crystal's structure or ground state is in some doubt; see the notes after the results.", "values": {"sites": {"Np": {"isomer_shift_mm_per_s": -3, "quadrupole_coupling_mm_per_s": null}}}, "structure": {"cell": {"a": 13.296, "b": 7.859, "c": 6.348, "beta": 91.99}, "sites": [["Cs", "4i", 0.3318, 0, 0.7357], ["Np", "2a", 0, 0, 0], ["Br", "8j", 0.0879, 0.2536, 0.7636], ["Cl", "4i", 0.1615, 0, 0.243]], "relaxed_in": "r²SCAN+U (U = 1 eV on Np)", "starting_structure": "a calculated one from the Alexandria database"}, "ground_state": {"method": "r²SCAN+U", "program": "dft", "energy_above_hull_meV_per_atom": 7, "magnetic_order": "antiferromagnetic", "kind_of_order_is_decided_in_this_method": false}, "notes_on_the_results": {"notes": ["At Np the calculation gives a quadrupole coupling eQVzz of −28.63 mm/s, from Vzz = −14.6 towards a neighbouring Cl and η = 0.28, with Vzz in 10²¹ V/m².", "No quadrupole coupling is given as a value, since the f shell may be partly filled, and this calculation can't be relied on for which of its orbitals are filled.", "No hyperfine field is given, since at Np it usually comes mostly from the 5f electrons' orbital moment, which needs spin–orbit coupling.", "The remaining notes are on the crystal's structure and ground state.", "The magnetic order is undecided, since the lowest states are too close to rank with confidence.", "The gap depends on the order: in r²SCAN+U and on the same k-points, another state, with a net moment of 3.0 μB per formula unit, has a gap that is 0.20 eV narrower.", "The electrons with a U may settle in several states, and this is the lowest that a search found in this cell."]}, "run_times": {"this_property": ["r²SCAN single point, 2 runs (18 atoms, spin-polarised): 41 s (18 k-points) and 1.8 min (75 k-points) on 16 vCPUs (Intel Xeon).", "r²SCAN single point with electric field gradients (18 atoms, 75 k-points, spin-polarised, 800 eV cutoff): 10 min on 16 vCPUs (Intel Xeon).", "Together these used 3.4 vCPU-hours."]}}